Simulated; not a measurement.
{"formula": "FeBr2", "space_group": "P-3m1", "property": "the electronic and static permittivities, Born charges and optical vibrations at Γ", "method": {"name": "the dielectric response, starting from the crystal as relaxed in r²SCAN+rVV10", "program": "our DFT code", "run_in": "PBEsol+U", "as_run": ["Perturbation theory here doesn't take r²SCAN+rVV10 with spin, so the crystal was relaxed again in PBEsol+U, with a U of 3.5 eV on Fe. Its cell is then 5.9% larger, and its gap on the k-mesh is 2.47 eV."], "in_general": "Perturbation theory gives the electronic permittivity and Born charges, without dispersion corrections. Where it can't take the ground state's functional, the crystal is relaxed in another. Harmonic vibrations give the ions' part. Against measurements, r²SCAN's electronic permittivity was typically 5% off (HSE06's 2%), at worst 31% high or 66% low, and the top frequency 3%. Across 120 crystals, r²SCAN's static permittivity was typically 4% off below 20, and 21% above. Our DFT code gives the electrons' response and force constants. A repeat uses VASP. Our own scripts take slopes where VASP gives only forces or Berry phases, impose symmetry and sum rules, find the modes, and apply Gonze and Lee's formulas.", "caveats": ["In our tests on other crystals, without a U, PBEsol's electronic permittivity was typically 10% above measurement, and more at narrow gaps."]}, "notes": ["Our DFT code calculated the response to a field and the vibrations at Γ by perturbation theory in PBEsol+U, for the relaxed crystal, in its magnetic order and averaged over that order's domains."], "structure": {"cell": {"a": 3.735, "c": 6.191}, "sites": [["Fe", "1a", 0, 0, 0], ["Br", "2d", "1/3", "2/3", 0.2392]], "relaxed_in": "r²SCAN+rVV10", "starting_structure": "a measured one from the Crystallography Open Database"}, "values": {"electronic_permittivity": 4.17, "static_permittivity": 6.9, "refractive_index": 2.043, "birefringence": 0.32, "lowest_optical_vibration_at_Γ_in_cm⁻¹": 91, "highest_vibration_at_Γ_without_the_longitudinal_shift_in_cm⁻¹": 215, "highest_vibration_at_Γ_with_the_longitudinal_shift_in_cm⁻¹": 229}, "notes_on_the_results": {"notes": ["Perturbation theory here doesn't take r²SCAN+rVV10 with spin, so the crystal was relaxed again in PBEsol+U, with a U of 3.5 eV on Fe. Its cell is then 5.9% larger, and its gap on the k-mesh is 2.47 eV. In our tests on other crystals, without a U, PBEsol's electronic permittivity was typically 10% above measurement, and more at narrow gaps.", "Electronic permittivity ε∞, with the ions held: 4.60 in the plane of a and b and 3.32 along c, with a mean of 4.17. Well below the gap and above the vibrations, the mean gives a refractive index of 2.043, and the birefringence is 0.320, with the lower index for a field along c.", "Born charges in e, as means over directions: Fe +2.08 (principal values +1.17, +2.53 and +2.53), Br −1.04 (principal values −1.27, −1.27 and −0.59).", "Static permittivity, with the ions free and the cell held: 8.52 in the plane of a and b and 3.77 along c, with a mean of 6.94. Of the 2.76 that the ions add to the mean, 2.61 comes from the vibration at 157 cm⁻¹ (kinetic energy 74% Fe and 26% Br). The polar vibrations' mean frequency, weighted by what each adds and taken over inverse squares, is 159 cm⁻¹.", "Optical vibrations at Γ, without the longitudinal shift, in cm⁻¹: 91 (×2), 148, 157* (×2), 215*. Those marked * are infrared-active. The lowest one's kinetic energy is 100% Br, and the highest one's 74% Fe and 26% Br. With the field that a long polar wave brings, the highest frequency in any direction is 229 cm⁻¹."]}, "run_times": {"this_calculation": ["Our DFT code, PBEsol+U single point, 4 runs (12 atoms, spin-polarised): from 4 s (18 k-points, light settings) to 12 s (30 k-points) on 4 vCPUs (AMD EPYC), summing to 26 s.", "Our DFT code, PBEsol+U search for the lowest filling of the orbitals, 2 runs (12 atoms, 9 k-points, spin-polarised, light settings): 2 to 17 s each on 4 vCPUs (AMD EPYC).", "Our DFT code, PBEsol+U relaxation (12 atoms, 30 k-points, spin-polarised, 20 steps): 1.7 min on 4 vCPUs (AMD EPYC).", "Our DFT code, PBEsol+U relaxation (12 atoms, 120 k-points, spin-polarised, 2 steps): 11 s on 16 vCPUs (AMD EPYC).", "Our DFT code, PBEsol+U single point with band energies, 2 runs (12 atoms, 120 k-points, spin-polarised): 6 s (bands at 20 k-points) and 14 s (bands at 78 k-points) on 16 vCPUs (AMD EPYC).", "Our DFT code, PBEsol+U DFPT Γ-point phonons, permittivity and Born charges with their ground state (12 atoms, 48 k-points, 64-point k-mesh for the field's response in a reduced basis, spin-polarised): 15 min on 16 vCPUs (Intel Xeon).", "Together these used 4.3 vCPU-hours."]}}